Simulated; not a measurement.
{"formula": "Rb2(OH)I", "space_group": "P2_1/m", "property": "orbital make-up of the electronic states", "method": {"name": "r²SCAN+rVV10, with Löwdin's projections of the states", "program": "our DFT code", "known_error": "In our tests on 61 crystals, our DFT code and VASP agreed within 0.05 eV on a centre and 1 point on a share nine times in ten, but another choice of orbitals often changes a share by 10 to 60% of itself, and typically moves a centre by 0.1 eV, or by 0.3 for an early metal's d and 0.7 for a metal's p."}, "notes": ["Our DFT code projects the states on free atoms' orbitals, made orthogonal by Löwdin's method, and our own script averages over energy, so counts and shares are approximate.", "A shell's centre is the mean energy of the middle 80% of its filled states, over all its element's atoms, and its marks are the means around their 10% and 90% points. Its count includes its share of the bonds, so a formally empty shell has one too.", "What a shell has below the lowest energy that is counted, as in the 2s bands of N, O and F, is left out, so its count can be short.", "Energies are from the valence-band top, and states are counted down to −12 eV, or −17 for Rb 4p. A shell may have gaps between its marks, so its centre is a mean and needn't be a level. Weight in a distant band can pull a mark far out, and the centre too.", "The shares of the highest filled and the lowest empty state are means over any states that are degenerate with them. Those within 0.3 eV can differ, since a flatter band nearby can outweigh that state.", "These states are calculated without spin–orbit coupling, which would split I 5p and Rb 4p.", "The remaining notes are on the crystal's structure and ground state.", "The gap in r²SCAN+rVV10 is typically 20 to 30% too narrow, by our tests."], "caution": "Some of these results are doubtful; see the notes after them.", "values": {"filled_shells": {"Rb 4p": {"electrons_per_atom": 6.0, "centre_eV": -9.45, "lower_mark_eV": -9.7, "upper_mark_eV": -9.2}, "O 2p": {"electrons_per_atom": 5.3, "centre_eV": -1.13, "lower_mark_eV": -4.0, "upper_mark_eV": -0.2}, "H 1s": {"electrons_per_atom": 0.3, "centre_eV": -3.94, "lower_mark_eV": -4.2, "upper_mark_eV": -3.8}, "I 5p": {"electrons_per_atom": 5.7, "centre_eV": -0.97, "lower_mark_eV": -1.3, "upper_mark_eV": -0.4}}, "shares_within_0.3_eV_of_the_valence_band_top_percent": {"O 2p": 80, "I 5p": 15, "the rest": 4}, "shares_within_0.3_eV_of_the_conduction_band_bottom_percent": {"I 5p": 2, "H 1s": 2, "O 2p": 1, "the rest": 96}, "shares_of_the_highest_filled_state_percent": {"I 5p": 62, "O 2p": 37, "the rest": 1}, "shares_of_the_lowest_empty_state_percent": {"H 1s": 2, "the rest": 98}}, "structure": {"cell": {"a": 7.313, "b": 4.483, "c": 9.294, "beta": 108.93}, "sites": [["Rb", "2e", 0.1975, 0.25, 0.369], ["Rb", "2e", 0.2048, 0.25, 0.9702], ["O", "2e", 0.8209, 0.25, 0.8337], ["H", "2e", 0.6813, 0.25, 0.7957], ["I", "2e", 0.6703, 0.25, 0.2998]], "relaxed_in": "r²SCAN+rVV10", "starting_structure": "a calculated one, made by putting other elements into a structure from the Materials Project or the Crystallography Open Database and relaxing it with the learned potential PET-OMat"}, "ground_state": {"method": "r²SCAN+rVV10", "program": "our DFT code", "energy_above_hull_meV_per_atom": 6, "magnetic_order": "none"}, "notes_on_the_results": {"notes": ["The highest energy at which Rb 4p holds most of the states is −9.12 eV, and the next band begins 5.10 eV above that.", "The rest of the states lies in shells that aren't named, such as most elements' outer s, or in no orbital, as between the atoms. At the conduction-band bottom it is so large that the named shells are a poor description. Most metals' empty p shells aren't projected on, so their neighbours' counts and shares take in part of that weight."]}, "run_times": {"this_property": ["Our DFT code, r²SCAN+rVV10 single point with density of states (10 atoms, 72 k-points, 728-point k-mesh for the density of states): 41 s on 16 vCPUs (Intel Xeon)."]}}